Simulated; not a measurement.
{"formula": "BaTe2O6", "space_group": "Cmcm", "property": "point defect", "of": {"defect": "O vacancy", "site": ["O", "16h", 0.2362, 0.1051, 0.0449]}, "method": {"name": "DD-RSH-CAM supercell at one k-point, with the atoms held where r²SCAN left them after a search in PBEsol, and corrected for its size", "program": "VASP 6.6.1, with our DFT code for the band gap and the permittivities, and pydefect 0.10.1 for the correction", "known_error": "Seven anion vacancies' levels were 0.2 eV from measured ones on average."}, "notes": ["In our tests on nine oxides of Zn, Cd or main-group metals, DD-RSH-CAM's gap was always wider than the measured one, by 0.7 eV on average. So this gap may be too wide, and levels may lie nearer one edge or both than is given.", "The remaining notes are on the crystal's structure and ground state.", "The gap in r²SCAN is typically 20 to 30% too narrow, by our tests."], "caution": "Some of these results are doubtful; see the notes after them.", "structure": {"cell": {"a": 5.598, "b": 12.87, "c": 7.363}, "sites": [["Ba", "4c", 0, 0.2796, 0.25], ["Te", "4a", 0, 0, 0], ["Te", "4c", 0, 0.5852, 0.25], ["O", "4c", 0, 0.7272, 0.25], ["O", "4c", 0, 0.953, 0.25], ["O", "16h", 0.2362, 0.1051, 0.0449]], "relaxed_in": "r²SCAN", "starting_structure": "a calculated one from the Materials Project"}, "values": {"host_band_gap_eV": 4.54, "stable_charges": [2, 0, -2], "further_charges_may_be_stable": true, "transition_levels": [{"charges": "+2/0", "above_valence_band_eV": 2.17, "below_conduction_band_eV": 2.37}, {"charges": "0/-2", "above_valence_band_eV": 2.81, "below_conduction_band_eV": 1.74}]}, "ground_state": {"method": "r²SCAN", "program": "our DFT code", "energy_above_hull_meV_per_atom": 0, "magnetic_order": "none"}, "notes_on_the_results": {"notes": ["Charges from +2 to −2 were calculated, in a supercell of 72 atoms whose images lie 10.2 Å apart. There, at one mean-value k-point, away from Γ, VASP relaxed 19 defect structures with PBEsol, and then, with r²SCAN, the best at each charge that the defect held. A relaxation stops, often at its first step in the second functional, once it is predicted to gain under 4 meV more in the first or 8 meV in the second, and that gain is counted. One that runs out of steps may have up to 50 meV left. The size correction (after Kumagai and Oba) uses a static permittivity of 10 to 38 by axis. Of three sites it is on the one that is lowest at a charge of 0, by 0.13 and 0.71 eV in PBEsol. Its other charges were started only there, and on another site its levels may differ.", "VASP then ran DD-RSH-CAM on five of the defect's structures and on the perfect cell, with the atoms held. Those are the states that were stable in r²SCAN or might become so, and the hybrid hasn't tested any other charge. The valence-band top is the perfect cell's highest level, moved by r²SCAN's step from its k-point to the true top, and the gap of 4.5 eV is DD-RSH-CAM's by our DFT code. These values leave out spin–orbit coupling, which hardly changes the ground state's gap. DD-RSH-CAM's share of exact exchange falls from 100% at short range to 24% at long range, which is the inverse of the crystal's electronic permittivity, and is half way between at 0.3 Å.", "As the Fermi level rises through the gap, the defect's charge seems to go from +2 to 0, then −2. (+2/0) lies 2.17 eV above the valence-band top and 2.37 eV below the conduction-band bottom. It takes more than one electron at once (negative U), and there the charge +1 lies 0.18 eV higher. (0/−2) lies 2.81 eV above the valence-band top and 1.74 eV below the conduction-band bottom. It takes more than one electron at once (negative U), and there the charge −1 lies 0.70 eV higher.", "Counting from the valence-band top, the study from r²SCAN's energies, in HSE06's gap of 3.3 eV, has (+2/0) at 1.51 eV; (0/−2) at 2.13 eV. That puts (+2/0) 1.82 eV and (0/−2) 1.20 eV below HSE06's conduction-band bottom.", "At a charge of 0, its 2 nearest Te (at first 1.92 to 2.13 Å away) move about 0.05 Å inwards. At a charge of −2, one O atom nearby moves 1.6 Å, to lie between two empty sites, and then has 1 Te at 1.84 Å, while one other O atom moves 1.3 Å. At a charge of +2, one O atom nearby moves 2.4 Å, into the empty site (so that the vacancy is then on that atom's site), and then has 2 Te at 2.02 Å.", "At a charge of 0, DD-RSH-CAM leaves a force of 1.1 eV/Å, net of any in the perfect cell, on an atom, so that state might gain up to some tenths of an eV by relaxing.", "At a charge of +2 the vacancy has moved from the site that is named to a neighbouring one, which may be of another kind. Only the nearest neighbours are listed, so longer bonds may be left out.", "The study in r²SCAN has these doubts, which the hybrid hasn't tested. A separate search, for the crystal's doping limits, found this defect lower, with a formation energy at the valence-band top of −2.93 eV at a charge of +4, −2.59 eV at +3 and 10.61 eV at −4, though perhaps on another site. So a stable charge or a level may be missing or wrong here."]}, "run_times": {"this_property": ["Our DFT code, r²SCAN DFPT permittivity and Born charges with their ground state (18 atoms, 72 k-points, further k-points of its own for the field's response): 17 s on 16 vCPUs (AMD EPYC).", "Our DFT code, RPA@r²SCAN dielectric matrix at one q-point with its ground state (18 atoms, 4 k-points, 1,106 empty bands, 150 eV screening cutoff): 33 s on 16 vCPUs (AMD EPYC).", "Our DFT code, DD-RSH-CAM single point (18 atoms, 45 k-points): 64 s on 16 vCPUs (AMD EPYC).", "Our DFT code, DD-RSH-CAM's screened stand-in single point with band energies (18 atoms, 45 k-points, bands at 2 k-points): 2.4 min on 16 vCPUs (AMD EPYC).", "Our DFT code, r²SCAN single point (18 atoms, 45 k-points): 13 s on 4 vCPUs (AMD EPYC).", "Our DFT code, HSE06 single point with band energies (18 atoms, 45 k-points, bands at 2 k-points): 80 s on 16 vCPUs (AMD EPYC).", "Our DFT code, r²SCAN single point with band energies (18 atoms, 96 k-points, bands at 4 k-points): 17 s on 4 vCPUs (AMD EPYC).", "Our DFT code, r²SCAN DFPT Γ-point phonons, permittivity and Born charges with their ground state (18 atoms, 72 k-points, further k-points of its own for the field's response): 59 s on 16 vCPUs (AMD EPYC).", "pydefect, finite-size charge corrections, 20 runs: 2 to 4 s each on 4 vCPUs, summing to 54 s.", "Its runs, timed or not, include those on the perfect crystal, and the semilocal search for the defect's structures."]}}